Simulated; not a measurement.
{"material": "TiSi on InAs(110)", "family": "semiconductors under one contact", "design": {"semiconductor": "InAs", "face": "(110)", "contact": "TiSi"}, "name": "TiSi on InAs(110)", "semiconductor": "InAs", "semiconductor_face": "(110)", "contact": "TiSi", "contact_structure": "FeB type", "contact_space_group": "Pnma", "spin": "none, so any magnetic order is left out", "terminating_element": null, "segregated_element": null, "method": "Periodic cells of alternating semiconductor and contact, each with two interfaces and its own orientation of the contact, which takes the strain. The learned potential PET-MAD chose each cell's endings and arrangement. Our DFT code then relaxed all but the semiconductor's middle in r²SCAN (PAW, 480 eV). A barrier joins r²SCAN's Fermi level to the bulk's HSE06 band edges through the electrostatic potential in that middle, with spin–orbit coupling in the valence edge. It and the interface energy are means of the cell's two interfaces. The interface energy is against the bulk semiconductor and the strained contact, whose strain energy is the learned potential's, at the chemical potentials given, which are in the middle of any range that is left free, and against the pure element for any added atoms. That with no reservoir has each cell at the potentials that favour it least, of those that the two crystals allow. A relaxation has settled once its forces are under 0.12 eV/Å and the next step promises under 0.03 eV, or once they are under 0.35 eV/Å and two steps have gained under 0.03 eV.", "check_against_measurements": {"summary": "The calculated electron barriers were compared with 84 published values, for cleanly laid metals and a few silicides on 16 semiconductors, and their difference between two semiconductors under one contact was 0.42 eV off (root mean square), or 0.38 eV without two partly finished cases. Diamond, SiC, GaN and ZnO were then set aside, as their barriers had been 0.6 to 1.2 eV off in separate checks of changing the contact, and on the other eleven it was 0.30 eV off, against 0.58 eV for predicting none, with barriers that were 0.16 eV too low on average, and nearly 0.4 eV on ZnS, ZnTe and CdTe. The difference between two contacts on one III–V crystal was worse than predicting none, and so was that between two nitrides or other such compounds on Si or Ge. On Ge, counting a later comparison, six of the seven contacts that were calculated under 0.35 eV measure 0.49 to 0.60. The ordered alloys, InAs, GaSb, AlSb, AlP, BP, BAs, BeTe, CdSe, the polar faces of CdS, compound contacts on any of these but Si and Ge, hole barriers, interface energies and the effect of changing the face are unchecked.", "properties": {"electron barrier": {"bar": "missed, with an error in a change of 0.42 eV, against a bar of 0.40 and 1.50 for predicting no change, once two partly finished cases are counted", "least_change_taken_as_resolved": "0.45 eV"}}, "failed": {"a barrier's change between two contacts on one III–V crystal": "an error in a change of 0.22 eV, against a bar of 0.40 and 0.17 for predicting no change", "a barrier's change between two nitrides or other such compounds on Si or Ge": "an error in a change of 0.36 eV, against a bar of 0.40 and 0.26 for predicting no change"}}, "notes": ["arsenic's chemical potential is against its layers as r²SCAN relaxed them, which lie much further apart than in grey arsenic", "every interface is clean and at 0 K; the search lets the outer 3 to 4 Å of each crystal mix, which for a reactive metal can take up most or all of the contact, as that may be only 11 Å thick", "the search is short and can miss the lowest arrangement, and the barriers have no image lowering or band bending", "the k-mesh is shifted to leave out the zone's centre, so states at a band's very edge aren't sampled; a negative barrier means that the Fermi level lies in the band, and its size is rough", "VASP supplied the band edges' small steps from the k-mesh to the true extrema, and the spin–orbit shift"], "caution": "Some of these results are doubtful; see the notes after them.", "electron_barrier_eV": -0.38, "hole_barrier_eV": 0.63, "hse06_band_gap_eV": 0.25, "interface_energy_J_per_m2": 0.84, "interface_energy_with_no_reservoir_J_per_m2": 1.64, "values_are": "means over the cells", "cells_without_a_result": 0, "barrier_standard_error_eV": 0.1, "barrier_standard_error_is": "from the 0.14 eV by which such a contact's cells usually scatter", "chemical_potentials_against_the_elements_eV": {"In": -0.39, "As": -0.39, "Ti": -0.8, "Si": -0.8}, "cells": [{"contact_face": "(100)", "contact_strains_percent": [-0.1, -2.9], "area_angstrom2": 52.8, "formula": "As27In26Si24Ti30", "electron_barrier_eV": -0.35, "hole_barrier_eV": 0.6, "interface_energy_J_per_m2": 0.76, "rough_electron_barriers_at_the_semiconductors_upper_and_lower_faces_from_the_field_in_its_middle_eV": [-0.28, -0.41], "k_mesh": [4, 4, 1], "largest_force_eV_per_angstrom": 0.106, "relaxation_settled": true, "thickest_mixed_layer_angstrom": 0.0, "contact_atoms": 54, "contact_atoms_over_3.6_angstrom_from_the_semiconductors": 37, "structure_from_the_learned_potential": {"lattice_angstrom": [[0.0, 6.108, 0.0], [-8.638, 0.0, 0.0], [2.368, -0.876, 42.863]], "species": ["Si", "Si", "Si", "Si", "Si", "Si", "Ti", "Ti", "Ti", "Ti", "Ti", "Ti", "As", "As", "As", "In", "As", "In", "In", "In", "As", "In", "As", "As", "In", "As", "In", "In", "As", "In", "As", "In", "As", "In", "As", "In", "As", "In", "As", "In", "As", "In", "As", "In", "As", "In", "As", "In", "As", "In", "As", "In", "As", "As", "In", "As", "In", "In", "As", "In", "In", "As", "In", "As", "As", "Ti", "Ti", "Ti", "Ti", "Ti", "Ti", "Si", "Si", "Si", "Si", "Si", "Si", "Ti", "Ti", "Ti", "Ti", "Ti", "Ti", "Si", "Si", "Si", "Si", "Si", "Si", "Ti", "Ti", "Ti", "Ti", "Ti", "Ti", "Si", "Si", "Si", "Si", "Si", "Si", "Ti", "Ti", "Ti", "Ti", "Ti", "Ti"], "cartesian_positions_angstrom": [[-1.117, 3.789, -16.946], [-6.858, 5.815, -16.93], [-3.999, 1.771, -16.929], [-1.733, 1.605, -16.28], [-7.506, 3.62, -16.262], [-4.582, 5.701, -16.253], [-0.356, 5.759, -15.528], [-3.218, 3.744, -15.521], [-6.107, 1.688, -15.476], [-6.08, 4.709, -14.536], [-0.418, 2.656, -14.424], [-3.175, 0.745, -14.39], [-4.625, 2.743, -13.669], [-1.771, 4.741, -13.657], [-7.509, 0.522, -13.652], [-7.068, 2.91, -12.37], [-1.848, 1.838, -12.259], [-4.348, 5.393, -12.248], [-0.433, 5.904, -11.546], [-2.168, 3.02, -9.857], [-4.284, 4.579, -9.741], [-6.391, 2.955, -9.686], [-8.602, 4.471, -9.476], [-2.19, 1.569, -7.628], [-4.286, 6.095, -7.549], [-6.464, 1.48, -7.545], [-0.055, 0.062, -7.474], [-2.16, 3.054, -5.399], [-4.319, 4.581, -5.399], [-6.478, 3.054, -5.399], [0.0, 4.581, -5.399], [0.0, 0.0, -3.239], [-2.16, 1.527, -3.239], [-4.319, 0.0, -3.239], [-6.478, 1.527, -3.239], [-6.478, 3.054, -1.08], [0.0, 4.581, -1.08], [-2.16, 3.054, -1.08], [-4.319, 4.581, -1.08], [-4.319, 0.0, 1.08], [-6.478, 1.527, 1.08], [0.0, 0.0, 1.08], [-2.16, 1.527, 1.08], [-2.16, 3.054, 3.239], [-4.319, 4.581, 3.239], [-6.478, 3.054, 3.239], [0.0, 4.581, 3.239], [0.0, 0.0, 5.399], [-2.16, 1.527, 5.399], [-4.319, 0.0, 5.399], [-6.478, 1.527, 5.399], [-2.142, 3.114, 7.506], [-8.594, 4.585, 7.535], [-4.354, 4.543, 7.56], [-6.484, 3.003, 7.59], [-2.197, 1.39, 9.527], [-4.483, 0.013, 9.639], [-8.585, 6.091, 9.706], [-6.507, 1.685, 9.934], [-8.4, 4.348, 11.867], [-2.385, 2.048, 12.002], [-4.944, 5.175, 12.235], [-5.545, 2.431, 12.472], [-2.232, 4.917, 13.24], [-8.051, 0.89, 13.28], [-6.617, 4.982, 14.102], [-3.77, 0.658, 14.098], [-0.81, 2.875, 14.143], [-3.776, 3.839, 14.997], [-0.83, 5.9, 15.133], [-6.618, 1.818, 15.151], [-2.24, 1.726, 15.868], [-7.978, 3.791, 15.92], [-5.115, 5.787, 15.949], [-4.502, 1.901, 16.496], [-1.649, 3.927, 16.518], [-7.385, 5.982, 16.578], [-3.012, 5.895, 17.412], [-0.152, 1.838, 17.419], [-5.889, 3.848, 17.421], [-3.024, 2.836, 18.377], [-0.15, 4.874, 18.393], [-5.88, 0.817, 18.392], [-1.637, 0.888, 19.272], [-7.394, 2.926, 19.274], [-4.512, 4.961, 19.271], [-5.107, 2.752, 19.873], [-2.233, 4.782, 19.869], [-7.987, 0.714, 19.864], [-3.726, 0.792, 20.759], [-0.848, 2.827, 20.759], [-6.603, 4.865, 20.758], [-3.725, 3.845, 21.722], [-0.846, 5.882, 21.718], [-6.604, 1.809, 21.719], [-2.231, 1.733, 22.61], [-7.987, 3.768, 22.609], [-5.106, 5.804, 22.611], [-4.512, 1.906, 23.214], [-1.633, 3.944, 23.209], [-7.39, 5.978, 23.207], [-3.012, 5.899, 24.09], [-0.138, 1.824, 24.083], [-5.892, 3.859, 24.086], [-3.021, 2.855, 25.07], [-0.14, 4.886, 25.063], [-5.894, 0.799, 25.069]]}, "structure_relaxed_in_r2scan": {"lattice_angstrom": [[0.0, 6.108, 0.0], [-8.638, 0.0, 0.0], [2.37, -0.886, 42.842]], "species": ["Si", "Si", "Si", "Si", "Si", "Si", "Ti", "Ti", "Ti", "Ti", "Ti", "Ti", "As", "As", "As", "In", "As", "In", "In", "In", "As", "In", "As", "As", "In", "As", "In", "In", "As", "In", "As", "In", "As", "In", "As", "In", "As", "In", "As", "In", "As", "In", "As", "In", "As", "In", "As", "In", "As", "In", "As", "In", "As", "As", "In", "As", "In", "In", "As", "In", "In", "As", "In", "As", "As", "Ti", "Ti", "Ti", "Ti", "Ti", "Ti", "Si", "Si", "Si", "Si", "Si", "Si", "Ti", "Ti", "Ti", "Ti", "Ti", "Ti", "Si", "Si", "Si", "Si", "Si", "Si", "Ti", "Ti", "Ti", "Ti", "Ti", "Ti", "Si", "Si", "Si", "Si", "Si", "Si", "Ti", "Ti", "Ti", "Ti", "Ti", "Ti"], "cartesian_positions_angstrom": [[-1.11, 3.788, -16.977], [-6.851, 5.808, -16.964], [-3.993, 1.767, -16.969], [-1.738, 1.616, -16.292], [-7.511, 3.627, -16.283], [-4.584, 5.709, -16.27], [-0.358, 5.784, -15.552], [-3.228, 3.754, -15.549], [-6.101, 1.705, -15.51], [-6.074, 4.694, -14.539], [-0.425, 2.677, -14.42], [-3.166, 0.741, -14.395], [-4.618, 2.736, -13.674], [-1.773, 4.745, -13.684], [-7.482, 0.514, -13.658], [-7.078, 2.907, -12.395], [-1.829, 1.836, -12.229], [-4.396, 5.483, -12.225], [-0.394, 5.899, -11.556], [-2.174, 3.036, -9.852], [-4.31, 4.578, -9.725], [-6.374, 2.873, -9.732], [-8.577, 4.447, -9.484], [-2.192, 1.575, -7.612], [-4.289, 6.093, -7.558], [-6.468, 1.475, -7.519], [-0.057, 0.053, -7.504], [-2.16, 3.054, -5.399], [-4.319, 4.581, -5.399], [-6.478, 3.054, -5.399], [0.0, 4.581, -5.399], [0.0, 0.0, -3.239], [-2.16, 1.527, -3.239], [-4.319, 0.0, -3.239], [-6.478, 1.527, -3.239], [-6.478, 3.054, -1.08], [0.0, 4.581, -1.08], [-2.16, 3.054, -1.08], [-4.319, 4.581, -1.08], [-4.319, 0.0, 1.08], [-6.478, 1.527, 1.08], [0.0, 0.0, 1.08], [-2.16, 1.527, 1.08], [-2.16, 3.054, 3.239], [-4.319, 4.581, 3.239], [-6.478, 3.054, 3.239], [0.0, 4.581, 3.239], [0.0, 0.0, 5.399], [-2.16, 1.527, 5.399], [-4.319, 0.0, 5.399], [-6.478, 1.527, 5.399], [-2.152, 3.11, 7.526], [-8.605, 4.582, 7.526], [-4.364, 4.543, 7.54], [-6.492, 2.998, 7.607], [-2.196, 1.382, 9.518], [-4.473, 0.02, 9.633], [-8.602, 6.054, 9.738], [-6.521, 1.674, 9.922], [-8.35, 4.344, 11.915], [-2.388, 2.05, 12.016], [-4.791, 5.128, 12.258], [-5.51, 2.382, 12.479], [-2.295, 4.915, 13.212], [-8.022, 0.877, 13.291], [-6.576, 4.981, 14.139], [-3.782, 0.706, 14.157], [-0.82, 2.863, 14.158], [-3.769, 3.884, 15.097], [-0.853, 5.919, 15.145], [-6.618, 1.823, 15.189], [-2.239, 1.741, 15.905], [-7.993, 3.797, 15.931], [-5.13, 5.816, 15.993], [-4.489, 1.908, 16.56], [-1.639, 3.935, 16.563], [-7.394, 5.976, 16.609], [-3.007, 5.897, 17.415], [-0.137, 1.833, 17.424], [-5.898, 3.851, 17.426], [-3.021, 2.841, 18.426], [-0.147, 4.877, 18.431], [-5.894, 0.819, 18.434], [-1.633, 0.889, 19.272], [-7.392, 2.927, 19.278], [-4.511, 4.958, 19.27], [-5.116, 2.762, 19.885], [-2.241, 4.794, 19.884], [-7.997, 0.724, 19.881], [-3.731, 0.803, 20.725], [-0.855, 2.842, 20.727], [-6.611, 4.878, 20.725], [-3.733, 3.858, 21.738], [-0.855, 5.898, 21.739], [-6.611, 1.823, 21.738], [-2.242, 1.745, 22.582], [-7.995, 3.778, 22.577], [-5.116, 5.815, 22.578], [-4.513, 1.904, 23.2], [-1.631, 3.944, 23.194], [-7.392, 5.979, 23.189], [-3.014, 5.898, 24.032], [-0.138, 1.826, 24.026], [-5.895, 3.862, 24.023], [-3.014, 2.842, 25.047], [-0.128, 4.877, 25.04], [-5.892, 0.779, 25.05]]}}, {"contact_face": "(011)", "contact_strains_percent": [-0.4, -1.0], "area_angstrom2": 79.1, "formula": "As41In37Si32Ti40", "electron_barrier_eV": -0.41, "hole_barrier_eV": 0.66, "interface_energy_J_per_m2": 0.92, "k_mesh": [4, 2, 1], "largest_force_eV_per_angstrom": 0.085, "relaxation_settled": true, "thickest_mixed_layer_angstrom": 0.0, "contact_atoms": 72, "contact_atoms_over_3.6_angstrom_from_the_semiconductors": 48, "structure_from_the_learned_potential": {"lattice_angstrom": [[0.0, 6.108, 0.0], [-12.957, 0.0, 0.0], [1.952, 2.834, 40.554]], "species": ["Ti", "Ti", "Ti", "Ti", "Si", "Si", "Si", "Si", "Si", "Si", "Si", "Si", "Ti", "Ti", "Ti", "Ti", "Ti", "Ti", "Ti", "Ti", "As", "As", "As", "As", "As", "In", "In", "In", "In", "As", "In", "In", "As", "As", "As", "As", "In", "In", "As", "In", "In", "In", "As", "In", "As", "As", "In", "As", "In", "As", "In", "As", "In", "As", "In", "As", "In", "As", "In", "As", "In", "As", "In", "As", "In", "As", "In", "As", "In", "As", "In", "As", "In", "As", "In", "As", "In", "As", "In", "As", "In", "As", "As", "As", "In", "In", "In", "As", "In", "In", "As", "As", "In", "In", "As", "As", "As", "As", "Ti", "Ti", "Ti", "Ti", "Ti", "Ti", "Ti", "Ti", "Si", "Si", "Si", "Si", "Si", "Si", "Si", "Si", "Ti", "Ti", "Ti", "Ti", "Ti", "Ti", "Ti", "Ti", "Si", "Si", "Si", "Si", "Si", "Si", "Si", "Si", "Ti", "Ti", "Ti", "Ti", "Ti", "Ti", "Ti", "Ti", "Si", "Si", "Si", "Si", "Si", "Si", "Si", "Si", "Ti", "Ti", "Ti", "Ti"], "cartesian_positions_angstrom": [[-3.092, 1.871, -18.795], [-2.145, 4.888, -18.795], [-8.611, 4.876, -18.779], [-9.553, 1.86, -18.779], [-11.01, 3.789, -18.005], [-7.186, 0.731, -17.976], [-0.747, 0.763, -17.974], [-4.55, 3.812, -17.977], [-10.448, 6.017, -17.442], [-3.99, 6.028, -17.427], [-7.683, 2.965, -17.293], [-1.261, 2.951, -17.289], [-12.807, 4.946, -16.621], [-11.872, 1.856, -16.614], [-5.394, 1.827, -16.579], [-6.29, 4.968, -16.415], [-8.698, 0.878, -15.964], [-9.53, 3.993, -15.937], [-3.001, 4.106, -15.916], [-2.322, 0.893, -15.907], [-11.029, 5.953, -15.104], [-4.53, 5.917, -14.749], [-4.296, 2.644, -14.478], [-1.123, 5.262, -14.404], [-7.868, 5.183, -14.317], [-0.771, 2.62, -14.24], [-7.186, 2.539, -14.176], [-10.666, 2.401, -13.971], [-4.32, 0.24, -12.032], [-2.062, 1.698, -11.939], [-0.197, 5.992, -11.802], [-8.462, 6.018, -11.75], [-6.54, 1.666, -11.751], [-10.794, 1.186, -11.7], [-4.291, 4.698, -9.857], [0.006, 4.475, -9.694], [-10.797, 2.95, -9.704], [-2.211, 3.068, -9.7], [-8.649, 4.485, -9.656], [-6.407, 3.14, -9.6], [-4.3, 6.088, -7.576], [-0.01, 6.095, -7.562], [-2.167, 1.525, -7.566], [-8.638, 6.112, -7.545], [-6.453, 1.509, -7.543], [-10.804, 1.494, -7.527], [-10.797, 3.054, -5.399], [0.0, 4.581, -5.399], [-6.478, 3.054, -5.399], [-8.638, 4.581, -5.399], [-2.16, 3.054, -5.399], [-4.319, 4.581, -5.399], [-8.638, 0.0, -3.239], [-10.797, 1.527, -3.239], [-4.319, 0.0, -3.239], [-6.478, 1.527, -3.239], [0.0, 0.0, -3.239], [-2.16, 1.527, -3.239], [-6.478, 3.054, -1.08], [-8.638, 4.581, -1.08], [-2.16, 3.054, -1.08], [-4.319, 4.581, -1.08], [-10.797, 3.054, -1.08], [0.0, 4.581, -1.08], [-4.319, 0.0, 1.08], [-6.478, 1.527, 1.08], [0.0, 0.0, 1.08], [-2.16, 1.527, 1.08], [-8.638, 0.0, 1.08], [-10.797, 1.527, 1.08], [-2.16, 3.054, 3.239], [-4.319, 4.581, 3.239], [-10.797, 3.054, 3.239], [0.0, 4.581, 3.239], [-6.478, 3.054, 3.239], [-8.638, 4.581, 3.239], [0.0, 0.0, 5.399], [-2.16, 1.527, 5.399], [-8.638, 0.0, 5.399], [-10.797, 1.527, 5.399], [-4.319, 0.0, 5.399], [-6.478, 1.527, 5.399], [-8.659, 4.35, 7.297], [-4.352, 4.471, 7.401], [-2.096, 3.072, 7.559], [-6.49, 2.909, 7.667], [-10.917, 2.923, 7.692], [-12.952, 4.645, 7.722], [-8.451, 0.034, 9.138], [-4.085, 6.065, 9.4], [-2.22, 1.729, 9.888], [-10.597, 1.237, 9.974], [-0.258, 5.917, 10.109], [-6.51, 2.821, 10.559], [-9.064, 4.167, 10.904], [-6.398, 6.067, 10.93], [-2.696, 4.372, 10.969], [-12.333, 3.332, 11.405], [-10.921, 5.484, 12.118], [-3.454, 2.299, 12.196], [-10.012, 2.359, 12.212], [-4.437, 5.406, 12.41], [-7.561, 4.488, 12.921], [-0.234, 1.442, 12.93], [-1.152, 4.51, 12.948], [-6.653, 1.372, 13.081], [-9.044, 0.324, 13.584], [-2.549, 0.351, 13.638], [-5.243, 3.354, 13.662], [-11.74, 3.412, 13.732], [-2.033, 2.543, 14.313], [-8.506, 2.537, 14.319], [-12.286, 5.627, 14.326], [-5.831, 5.534, 14.451], [-10.869, 1.453, 15.116], [-9.912, 4.522, 15.136], [-4.383, 1.419, 15.161], [-3.44, 4.513, 15.165], [-6.675, 3.489, 15.865], [-0.212, 3.536, 15.839], [-7.661, 0.469, 15.858], [-1.154, 0.479, 15.842], [-11.724, 5.493, 16.654], [-5.244, 5.464, 16.72], [-9.079, 2.44, 16.656], [-2.586, 2.436, 16.662], [-5.831, 1.572, 17.303], [-12.302, 1.598, 17.274], [-8.484, 4.637, 17.294], [-2.002, 4.647, 17.295], [-10.876, 3.558, 18.095], [-4.386, 3.528, 18.118], [-9.916, 0.494, 18.092], [-3.43, 0.497, 18.107], [-6.683, 5.616, 18.822], [-0.196, 5.631, 18.8], [-7.637, 2.568, 18.803], [-1.152, 2.568, 18.795], [-11.729, 1.482, 19.599], [-5.252, 1.468, 19.617], [-9.064, 4.536, 19.618], [-2.576, 4.535, 19.613], [-5.829, 3.68, 20.248], [-12.314, 3.693, 20.237], [-8.485, 0.643, 20.238], [-2.003, 0.638, 20.244], [-10.88, 5.649, 21.048], [-4.387, 5.64, 21.042], [-9.938, 2.597, 21.033], [-3.447, 2.592, 21.028]]}, "structure_relaxed_in_r2scan": {"lattice_angstrom": [[0.0, 6.108, 0.0], [-12.957, 0.0, 0.0], [1.949, 2.825, 40.578]], "species": ["Ti", "Ti", "Ti", "Ti", "Si", "Si", "Si", "Si", "Si", "Si", "Si", "Si", "Ti", "Ti", "Ti", "Ti", "Ti", "Ti", "Ti", "Ti", "As", "As", "As", "As", "As", "In", "In", "In", "In", "As", "In", "In", "As", "As", "As", "As", "In", "In", "As", "In", "In", "In", "As", "In", "As", "As", "In", "As", "In", "As", "In", "As", "In", "As", "In", "As", "In", "As", "In", "As", "In", "As", "In", "As", "In", "As", "In", "As", "In", "As", "In", "As", "In", "As", "In", "As", "In", "As", "In", "As", "In", "As", "As", "As", "In", "In", "In", "As", "In", "In", "As", "As", "In", "In", "As", "As", "As", "As", "Ti", "Ti", "Ti", "Ti", "Ti", "Ti", "Ti", "Ti", "Si", "Si", "Si", "Si", "Si", "Si", "Si", "Si", "Ti", "Ti", "Ti", "Ti", "Ti", "Ti", "Ti", "Ti", "Si", "Si", "Si", "Si", "Si", "Si", "Si", "Si", "Ti", "Ti", "Ti", "Ti", "Ti", "Ti", "Ti", "Ti", "Si", "Si", "Si", "Si", "Si", "Si", "Si", "Si", "Ti", "Ti", "Ti", "Ti"], "cartesian_positions_angstrom": [[-3.109, 1.873, -18.782], [-2.124, 4.887, -18.787], [-8.596, 4.885, -18.777], [-9.553, 1.866, -18.79], [-10.995, 3.797, -18.008], [-7.182, 0.753, -17.989], [-0.746, 0.768, -17.98], [-4.545, 3.815, -17.979], [-10.457, 6.033, -17.441], [-3.996, 6.023, -17.422], [-7.682, 2.966, -17.295], [-1.241, 2.942, -17.272], [-12.821, 4.948, -16.638], [-11.86, 1.87, -16.611], [-5.376, 1.839, -16.568], [-6.33, 4.995, -16.456], [-8.704, 0.896, -15.98], [-9.511, 4.019, -15.935], [-3.019, 4.076, -15.907], [-2.306, 0.886, -15.932], [-11.053, 5.912, -15.072], [-4.538, 5.905, -14.806], [-4.23, 2.55, -14.449], [-1.118, 5.265, -14.374], [-7.851, 5.185, -14.294], [-0.802, 2.608, -14.261], [-7.201, 2.541, -14.215], [-10.711, 2.395, -14.015], [-4.324, 0.259, -12.072], [-2.058, 1.691, -11.896], [-0.179, 6.01, -11.816], [-8.452, 6.038, -11.771], [-6.533, 1.694, -11.76], [-10.788, 1.212, -11.71], [-4.292, 4.71, -9.857], [0.011, 4.482, -9.695], [-10.791, 2.954, -9.713], [-2.209, 3.066, -9.691], [-8.644, 4.499, -9.662], [-6.402, 3.146, -9.606], [-4.302, 6.087, -7.59], [-0.005, 6.095, -7.577], [-2.165, 1.525, -7.546], [-8.636, 6.113, -7.558], [-6.454, 1.514, -7.537], [-10.802, 1.501, -7.523], [-10.797, 3.054, -5.399], [0.0, 4.581, -5.399], [-6.478, 3.054, -5.399], [-8.638, 4.581, -5.399], [-2.16, 3.054, -5.399], [-4.319, 4.581, -5.399], [-8.638, 0.0, -3.239], [-10.797, 1.527, -3.239], [-4.319, 0.0, -3.239], [-6.478, 1.527, -3.239], [0.0, 0.0, -3.239], [-2.16, 1.527, -3.239], [-6.478, 3.054, -1.08], [-8.638, 4.581, -1.08], [-2.16, 3.054, -1.08], [-4.319, 4.581, -1.08], [-10.797, 3.054, -1.08], [0.0, 4.581, -1.08], [-4.319, 0.0, 1.08], [-6.478, 1.527, 1.08], [0.0, 0.0, 1.08], [-2.16, 1.527, 1.08], [-8.638, 0.0, 1.08], [-10.797, 1.527, 1.08], [-2.16, 3.054, 3.239], [-4.319, 4.581, 3.239], [-10.797, 3.054, 3.239], [0.0, 4.581, 3.239], [-6.478, 3.054, 3.239], [-8.638, 4.581, 3.239], [0.0, 0.0, 5.399], [-2.16, 1.527, 5.399], [-8.638, 0.0, 5.399], [-10.797, 1.527, 5.399], [-4.319, 0.0, 5.399], [-6.478, 1.527, 5.399], [-8.642, 4.323, 7.268], [-4.34, 4.449, 7.362], [-2.074, 3.087, 7.562], [-6.463, 2.88, 7.714], [-10.914, 2.935, 7.706], [-12.942, 4.679, 7.737], [-8.502, 0.008, 9.126], [-4.155, 6.084, 9.343], [-2.298, 1.73, 9.842], [-10.635, 1.222, 9.962], [-0.312, 5.99, 10.18], [-6.459, 2.917, 10.601], [-9.049, 4.142, 10.886], [-6.42, 6.089, 10.882], [-2.724, 4.418, 10.935], [-12.357, 3.324, 11.414], [-10.958, 5.475, 12.122], [-3.423, 2.376, 12.232], [-10.034, 2.382, 12.216], [-4.444, 5.43, 12.388], [-7.608, 4.496, 12.942], [-0.184, 1.428, 12.958], [-1.149, 4.505, 12.936], [-6.624, 1.371, 13.064], [-9.056, 0.342, 13.617], [-2.537, 0.374, 13.629], [-5.253, 3.378, 13.646], [-11.75, 3.412, 13.747], [-2.008, 2.559, 14.326], [-8.505, 2.537, 14.312], [-12.282, 5.609, 14.348], [-5.824, 5.537, 14.442], [-10.886, 1.456, 15.129], [-9.902, 4.525, 15.126], [-4.4, 1.44, 15.15], [-3.417, 4.529, 15.146], [-6.659, 3.484, 15.868], [-0.191, 3.534, 15.856], [-7.665, 0.469, 15.86], [-1.166, 0.473, 15.855], [-11.719, 5.495, 16.669], [-5.237, 5.471, 16.708], [-9.075, 2.438, 16.658], [-2.582, 2.435, 16.662], [-5.823, 1.571, 17.31], [-12.303, 1.592, 17.293], [-8.494, 4.642, 17.301], [-2.012, 4.645, 17.304], [-10.89, 3.562, 18.109], [-4.401, 3.538, 18.111], [-9.904, 0.512, 18.113], [-3.416, 0.504, 18.12], [-6.667, 5.609, 18.831], [-0.186, 5.624, 18.814], [-7.644, 2.57, 18.812], [-1.174, 2.564, 18.823], [-11.738, 1.478, 19.617], [-5.256, 1.473, 19.622], [-9.06, 4.539, 19.629], [-2.58, 4.537, 19.625], [-5.815, 3.684, 20.263], [-12.311, 3.69, 20.26], [-8.478, 0.642, 20.254], [-2.003, 0.631, 20.27], [-10.891, 5.66, 21.069], [-4.403, 5.663, 21.063], [-9.924, 2.596, 21.056], [-3.435, 2.592, 21.051]]}}], "notes_on_the_results": {"notes": ["in cell 2 the two interfaces together are rich in the semiconductor's anions, as the search could choose among a face's endings and add atoms; a real contact with fewer to draw on could have another barrier", "at electron barriers under 0.11 eV the Fermi level is inside r²SCAN's own conduction band, whose electrons may hold the barrier up", "the search could add or remove atoms at the chemical potentials given, as if from a reservoir, and the interface energy includes what that gained; had the two crystals been their only source, with pure elements left over, the same cells would give 1.64 J/m², or less if those elements reacted in turn"]}, "run_times": ["structure search with the learned potential PET-MAD, 3 runs (107 to 150 atoms): 637 to 1,595 s each on 16 vCPUs (AMD EPYC).", "r²SCAN relaxation in our DFT code, 2 runs (107 to 150 atoms): 123 to 251 s each on 16 vCPUs (AMD EPYC).", "r²SCAN single point in our DFT code (107 atoms): 566 s on 16 vCPUs (Intel Xeon).", "r²SCAN single point in our DFT code (150 atoms): 189 s on 16 vCPUs (Intel Xeon)."]}